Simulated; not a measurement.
{"material": "amorphous La₀.₇Ti₀.₃O₁N₀.₄₃ on GaN", "family": "amorphous insulators on GaN and silicon carbide", "design": {"channel": "GaN", "host": "La", "guest": "Ti", "share": 0.3, "nitrogen": 0.3}, "what": "one cell of amorphous La₀.₇Ti₀.₃O₁N₀.₄₃", "formula": "La28Ti12N18O39", "method": "Quenched from the melt with the learned potential PET-MAD, which also gave the vibrations, and relaxed with its cell in r²SCAN (our DFT code). The gap with vibrations is from one snapshot, so its difference from the gap at rest is noisy. A gap is at Γ. It passes over one filled level for every 20 anions, and up to as many empty ones that are spread over fewer than ten atoms. The optical permittivity is from r²SCAN in VASP.", "check_against_measurements": {"summary": "Barriers for holes were compared with 18 photoemission values from three groups, mostly of simple oxides on GaN. A change of insulator within one group's values was 0.63 eV off, against 1.03 eV for predicting no change, but among the metal oxides alone it was hardly better than predicting no change. Barriers for electrons failed the same check (1.6 eV off, no better than no change), and oxynitrides, the interface's own dipole and the other properties are unchecked.", "properties": {"barrier for holes": {"bar": "missed, with an error in a change of 0.63 eV, where 0.5 was allowed and predicting no change gives 1.03", "least_change_taken_as_resolved": "0.65 eV"}}, "failed": {"barrier for electrons": "an error in a change of 1.63 eV, against a bar of 0.50 and 1.60 for predicting no change"}}, "known_limit": "Against 12 measured cases on GaN and SiC, ten of this method's conduction edges were within about 0.8 eV, as often high as low. MgO's was about 3 eV too low, and that of an oxide of Al and Ti 1.5 eV too high. So a change in the barrier for electrons between insulators was no better than predicting none.", "caveats": ["By our own rule, a cell is partly crystallised if its cations' strongest Bragg peak is over half a perfect crystal's. Glassy ones have 0.15 to 0.4 of it, and some lie between.", "The hybrid's gaps of these glasses can miss those of real films by about 2 eV either way. Silica's is 9.9 eV against a measured 8.9 (Afanas'ev and Stesmans, 2000), and MgO's barriers on GaN are 2.3 eV for holes and 0.1 for electrons, against a measured 1.2 and 2.8 (Supardan and colleagues, 2019)."], "quench_ps": 14.1, "partly_crystallised": false, "density_g_cm3": 5.419, "optical_permittivity_zz": 4.91, "gap_ev": {"r2scan": 2.807, "hse06": 3.646, "dielectric_dependent_pbe0": 4.034, "dielectric_dependent_pbe0_with_vibrations": 3.912}, "cations": {"La": {"anions_around": 6.286, "median_bond_angstrom": 2.501}, "Ti": {"anions_around": 4.25, "median_bond_angstrom": 1.886}}, "largest_force_left_ev_angstrom": 0.03, "structure_from_learned_potential": {"lattice_angstrom": [[11.743, 0.0, 0.0], [0.0, 11.743, 0.0], [0.0, 0.0, 11.743]], "sites_fractional": [["La", 0.7168, 0.273, 0.0226], ["O", 0.0719, 0.2978, 0.3623], ["N", 0.0204, 0.6498, 0.9043], ["Ti", 0.4989, 0.6612, 0.5696], ["La", 0.1837, 0.0381, 0.9565], ["La", 0.7552, 0.9725, 0.5203], ["Ti", 0.7635, 0.7494, 0.0936], ["La", 0.3806, 0.8335, 0.0758], ["O", 0.8624, 0.3023, 0.4967], ["N", 0.6217, 0.8032, 0.1593], ["N", 0.8799, 0.0305, 0.6557], ["La", 0.4938, 0.0748, 0.8447], ["N", 0.8299, 0.7837, 0.496], ["Ti", 0.8991, 0.7467, 0.6338], ["N", 0.3442, 0.3053, 0.4898], ["La", 0.2421, 0.592, 0.2371], ["La", 0.5299, 0.5734, 0.0375], ["O", 0.833, 0.2832, 0.2037], ["La", 0.7177, 0.2617, 0.3623], ["Ti", 0.0714, 0.7607, 0.8041], ["N", 0.614, 0.6037, 0.6548], ["O", 0.157, 0.73, 0.3624], ["Ti", 0.9896, 0.1919, 0.4534], ["N", 0.0495, 0.794, 0.6373], ["Ti", 0.5231, 0.7631, 0.2905], ["La", 0.1941, 0.9585, 0.3192], ["O", 0.8968, 0.389, 0.9912], ["O", 0.3411, 0.9156, 0.8741], ["La", 0.94, 0.449, 0.189], ["La", 0.2128, 0.2631, 0.7577], ["La", 0.8483, 0.5428, 0.8658], ["O", 0.3938, 0.558, 0.4982], ["Ti", 0.6545, 0.9553, 0.0718], ["O", 0.5429, 0.2917, 0.2317], ["La", 0.1995, 0.5498, 0.9287], ["La", 0.4495, 0.935, 0.53], ["O", 0.4213, 0.8895, 0.2978], ["La", 0.8764, 0.2264, 0.7078], ["O", 0.3212, 0.1779, 0.9089], ["N", 0.0558, 0.8923, 0.891], ["La", 0.5925, 0.3984, 0.7535], ["O", 0.884, 0.669, 0.1654], ["O", 0.8543, 0.1683, 0.933], ["O", 0.3758, 0.4101, 0.7196], ["O", 0.5404, 0.1085, 0.4361], ["Ti", 0.3271, 0.44, 0.5791], ["La", 0.8938, 0.0736, 0.1868], ["O", 0.5836, 0.3097, 0.5602], ["O", 0.0657, 0.0525, 0.4384], ["N", 0.5676, 0.7357, 0.4445], ["O", 0.0084, 0.9089, 0.24], ["O", 0.7906, 0.3981, 0.7425], ["La", 0.482, 0.1046, 0.2327], ["O", 0.6552, 0.955, 0.9065], ["La", 0.4866, 0.4496, 0.3316], ["La", 0.958, 0.7486, 0.3457], ["N", 0.1345, 0.3564, 0.9102], ["N", 0.0586, 0.1501, 0.8275], ["O", 0.4528, 0.7087, 0.9095], ["O", 0.1846, 0.4948, 0.5885], ["N", 0.8223, 0.8905, 0.062], ["O", 0.3602, 0.4712, 0.0393], ["O", 0.4174, 0.1195, 0.6491], ["O", 0.0698, 0.1836, 0.073], ["O", 0.8469, 0.1034, 0.3823], ["La", 0.74, 0.5899, 0.4879], ["O", 0.8954, 0.589, 0.6322], ["La", 0.6292, 0.7825, 0.7859], ["La", 0.0003, 0.4451, 0.5314], ["O", 0.4878, 0.0009, 0.059], ["La", 0.2187, 0.7196, 0.5594], ["N", 0.2222, 0.7006, 0.7797], ["La", 0.252, 0.3118, 0.0832], ["O", 0.6122, 0.223, 0.8479], ["O", 0.2244, 0.6955, 0.0742], ["O", 0.6063, 0.9386, 0.656], ["La", 0.0432, 0.7913, 0.0682], ["O", 0.8259, 0.7859, 0.7685], ["O", 0.1217, 0.4751, 0.1323], ["Ti", 0.2364, 0.2742, 0.3626], ["O", 0.9412, 0.547, 0.3773], ["O", 0.642, 0.4474, 0.9459], ["N", 0.6888, 0.0808, 0.1556], ["Ti", 0.4706, 0.2114, 0.5365], ["N", 0.4202, 0.7717, 0.657], ["N", 0.4497, 0.6355, 0.231], ["La", 0.8642, 0.9756, 0.8622], ["N", 0.2795, 0.1557, 0.2767], ["N", 0.0536, 0.2287, 0.5931], ["La", 0.083, 0.009, 0.6321], ["O", 0.2162, 0.9263, 0.1178], ["O", 0.6771, 0.4629, 0.356], ["Ti", 0.3537, 0.7761, 0.8031], ["O", 0.2525, 0.9147, 0.5212], ["O", 0.7131, 0.6757, 0.9634], ["Ti", 0.0095, 0.2559, 0.9471], ["O", 0.289, 0.3953, 0.2777]]}, "structure_after_r2scan": {"lattice_angstrom": [[11.875, 0.077, 0.224], [0.077, 11.932, -0.108], [0.224, -0.108, 11.554]], "sites_fractional": [["La", 0.7168, 0.2757, 0.0293], ["O", 0.0766, 0.3023, 0.364], ["N", 0.0197, 0.6492, 0.8978], ["Ti", 0.4991, 0.6597, 0.5682], ["La", 0.187, 0.0347, 0.9557], ["La", 0.757, 0.9731, 0.5304], ["Ti", 0.7625, 0.7487, 0.0945], ["La", 0.3815, 0.835, 0.0779], ["O", 0.8668, 0.2982, 0.4996], ["N", 0.6192, 0.8036, 0.16], ["N", 0.8774, 0.0364, 0.6605], ["La", 0.5009, 0.076, 0.8441], ["N", 0.8316, 0.7844, 0.5009], ["Ti", 0.8996, 0.7468, 0.6368], ["N", 0.3419, 0.3075, 0.4926], ["La", 0.2452, 0.5865, 0.2272], ["La", 0.5247, 0.5763, 0.0284], ["O", 0.8363, 0.2753, 0.2098], ["La", 0.7165, 0.2605, 0.3717], ["Ti", 0.0764, 0.7603, 0.8031], ["N", 0.6098, 0.605, 0.6573], ["O", 0.1587, 0.73, 0.3558], ["Ti", 0.9946, 0.1982, 0.4565], ["N", 0.0497, 0.7915, 0.6368], ["Ti", 0.5209, 0.7592, 0.2905], ["La", 0.1921, 0.9592, 0.3197], ["O", 0.895, 0.3898, 0.9963], ["O", 0.3454, 0.9206, 0.8678], ["La", 0.9434, 0.4383, 0.194], ["La", 0.2203, 0.2524, 0.7506], ["La", 0.8465, 0.539, 0.8726], ["O", 0.3976, 0.5548, 0.5012], ["Ti", 0.6549, 0.9542, 0.0718], ["O", 0.5534, 0.2927, 0.2233], ["La", 0.1987, 0.5444, 0.9176], ["La", 0.4451, 0.9382, 0.5311], ["O", 0.4174, 0.8815, 0.3026], ["La", 0.8766, 0.2275, 0.7159], ["O", 0.3225, 0.1785, 0.9149], ["N", 0.0578, 0.8898, 0.8965], ["La", 0.5937, 0.3982, 0.7554], ["O", 0.8785, 0.6698, 0.1675], ["O", 0.8582, 0.1725, 0.9292], ["O", 0.3634, 0.4182, 0.7239], ["O", 0.5323, 0.1113, 0.4342], ["Ti", 0.3215, 0.4445, 0.5805], ["La", 0.8876, 0.0667, 0.194], ["O", 0.581, 0.3022, 0.567], ["O", 0.0577, 0.0539, 0.4371], ["N", 0.5725, 0.7295, 0.441], ["O", 0.0056, 0.906, 0.2425], ["O", 0.7898, 0.4011, 0.7394], ["La", 0.4845, 0.1112, 0.2306], ["O", 0.6597, 0.9582, 0.9055], ["La", 0.4905, 0.4505, 0.3251], ["La", 0.9617, 0.7447, 0.3463], ["N", 0.1308, 0.3526, 0.8996], ["N", 0.0656, 0.1421, 0.8263], ["O", 0.4553, 0.716, 0.9032], ["O", 0.1807, 0.5029, 0.5767], ["N", 0.8191, 0.8882, 0.0639], ["O", 0.3579, 0.472, 0.0282], ["O", 0.4092, 0.1255, 0.6543], ["O", 0.0759, 0.1866, 0.0707], ["O", 0.8339, 0.0974, 0.3848], ["La", 0.7413, 0.5926, 0.4853], ["O", 0.8903, 0.5925, 0.6363], ["La", 0.6298, 0.7862, 0.7853], ["La", 0.9972, 0.4471, 0.5393], ["O", 0.489, 0.9969, 0.062], ["La", 0.2214, 0.7212, 0.5517], ["N", 0.2257, 0.7023, 0.7776], ["La", 0.2546, 0.3104, 0.0746], ["O", 0.6114, 0.2276, 0.8515], ["O", 0.2282, 0.6924, 0.067], ["O", 0.5944, 0.946, 0.6625], ["La", 0.047, 0.7874, 0.0704], ["O", 0.8212, 0.7989, 0.7669], ["O", 0.122, 0.4736, 0.1294], ["Ti", 0.2398, 0.2776, 0.3621], ["O", 0.9417, 0.5442, 0.3812], ["O", 0.6461, 0.4484, 0.9505], ["N", 0.6872, 0.0812, 0.1513], ["Ti", 0.465, 0.2131, 0.5395], ["N", 0.4163, 0.7746, 0.6485], ["N", 0.4512, 0.6316, 0.2272], ["La", 0.8677, 0.9752, 0.8683], ["N", 0.2816, 0.1551, 0.2786], ["N", 0.0588, 0.231, 0.5941], ["La", 0.0785, 0.0083, 0.6318], ["O", 0.2157, 0.9236, 0.1171], ["O", 0.6764, 0.4587, 0.3626], ["Ti", 0.3544, 0.7792, 0.8003], ["O", 0.2484, 0.918, 0.5215], ["O", 0.7133, 0.6761, 0.9611], ["Ti", 0.0139, 0.2504, 0.9451], ["O", 0.2952, 0.3923, 0.2724]]}, "run_times": ["r²SCAN and HSE06 on the channel's crystal in our DFT code (4 atoms): 11 s on 16 vCPUs (Intel Xeon).", "melt, quench and vibrations of the glass with PET-MAD, 6 runs (97 atoms): 1,618 to 2,582 s each on 4 vCPUs (AMD EPYC).", "r²SCAN relaxation of the glass in our DFT code, 6 runs (97 atoms): 433 to 887 s each on 16 vCPUs (AMD EPYC, Intel Xeon).", "levels of the glass in our DFT code, once with HSE06 and twice with dielectric-dependent PBE0, 6 runs (97 atoms): 292 to 486 s each on 16 vCPUs (AMD EPYC, Intel Xeon).", "melt and quench of the insulator on the channel with PET-MAD, 10 runs (273 atoms): 710 to 1,673 s each on 16 vCPUs (AMD EPYC, Intel Xeon).", "r²SCAN relaxation of the stack in our DFT code, 10 runs (363 atoms): 516 to 1,423 s each on 16 vCPUs (AMD EPYC, Intel Xeon)."]}